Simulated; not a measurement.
{"formula": "PtAu3", "space_group": "I4/mmm", "property": "optical response and colour of a metal", "method": {"name": "r²SCAN", "program": "dft", "known_error": "In our tests on 21 metals, its reflectance near 633 nm missed the measured one by 4 percentage points in the median, but by 19 to 28 in copper, TiN and AuAl₂, and in an earlier test by 38 in VN."}, "notes": ["The spectrum is that of independent particles, without local fields or spin–orbit coupling. The free electrons' damping isn't calculated, but taken as 0.1 eV. The transitions between bands are smeared by 0.1 eV, and their lifetimes, which would smooth peaks and dips, are left out.", "A reflectance is a flat surface's at normal incidence, and the colour is that of its mirror reflection in daylight. They and ε are means over polarisations. The film is free-standing and has that mean ε, and the sunlight is AM1.5G. The sphere is far smaller than the wavelength, and a value for a range is a mean over photon energy.", "r²SCAN puts the filled d bands of Au too high, so any transitions from them begin too low, in a true metal by some tenths of an eV.", "The lowest plasmon is taken as the first energy at which ε₁ rises through zero with an ε₂ under 2, or under 5 if that zero is sharp. The strongest peak of energy loss can lie far higher. Over 8 eV ε₁ often grazes zero, so the plasmon can be many eV wide, and another zero could have counted. Its energy hasn't been tested against measurement."], "values": {"unscreened_plasma_energy_of_free_electrons_eV": 6.91, "least_unscreened_plasma_energy_over_polarisations_eV": 6.66, "polarisation_of_plasmon_and_onset": "none, as they are those of the mean ε", "lowest_plasmon_eV": 23.1, "interband_onset_eV": null, "reflectance_percent": {"450 nm": 55, "550 nm": 58, "633 nm": 60, "650 nm": 60}, "permittivity_at_633_nm": {"ε1": -6.5, "ε2": 17}, "interband_ε2": {"0.5 eV": 14, "0.75 eV": 17, "1 eV": 32, "1.25 eV": 23, "1.5 eV": 19, "2 eV": 16, "3 eV": 9.9, "5 eV": 4.9}, "plasmonic_quality_−ε1/ε2_at_633_nm": 0.39, "colour_CIELAB": {"L*": 81, "a*": 0, "b*": 3, "C*": 3}, "sunlight_absorbed_by_an_opaque_piece_percent": 33, "daylight_through_a_10_nm_film_percent": 27, "width_of_hyperbolic_range_eV": 0.0, "absorption_of_a_small_sphere_in_water_um2_per_um3": {"400 to 700 nm": 20, "700 to 1350 nm": 5.0}, "mean_interband_ε2_from_800_to_2500_nm": 22}, "structure": {"cell": {"a": 4.165, "c": 7.798}, "sites": [["Pt", "2a", 0, 0, 0], ["Au", "2b", 0, 0, 0.5], ["Au", "4d", 0, 0.5, 0.25]], "relaxed_in": "r²SCAN", "starting_structure": "a guess, made by putting other elements into another crystal's structure, and relaxing or resizing it with learned potentials"}, "ground_state": {"method": "r²SCAN", "program": "dft", "energy_above_hull_meV_per_atom": 28, "magnetic_order": "none"}, "notes_on_the_results": {"notes": ["The free electrons' plasma energy is 6.91 eV (6.7 across c and 7.4 along c). The mean ε₁ first rises through zero at 5.01 eV, but with an ε₂ of 4.9 that is too damped to count as a plasmon. With such a loss a zero counts only if its width is under a fifth of its energy, and this one's width is 4.11 eV. The lowest zero that is sharp, or has little loss, is the plasmon at 23.10 eV.", "Up to 8 eV, the mean ε₂ of the transitions between bands has a local peak of 32 at 1.0 eV. It is already over 1 at 0.3 eV, the lowest energy that is looked at, so no onset is given. A clear window, in which it stays under 1 just above the plasmon, is looked for only where the plasmon lies under 5 eV.", "At 633 nm, depending on the polarisation, it reflects 62% across c and 54% along c, a contrast of 8 points.", "The absorption of a small sphere of it in water has no strong, clear peak between 0.5 and 5 eV, but rises to 72 μm² per μm³ by 5 eV. The sphere's plasmon needs ε₁ near −3.5 and a small ε₂.", "From 7.57 eV to 7.86 eV, ε₁ is negative for one polarisation and positive for another, and that is the widest of several such stretches. But to count as hyperbolic it has to be larger in size than ε₂ in both, and no such range is 0.05 eV wide. Within that stretch it comes nearest at 7.72 eV, where ε is 0.22 + 4.8i across c and −0.16 + 4.7i along c."]}, "run_times": {"this_property": ["r²SCAN single point with independent-particle optics (4 atoms, 864 k-points, 65 bands, k·p interpolation between the k-points): 85 s on 4 vCPUs (Intel Xeon)."]}}